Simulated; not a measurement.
{"material": "amorphous Si₆₆Al₃₄ oxynitride with 40% N", "family": "silicate glasses and oxynitrides", "design": {"base": "Si", "second": "Al", "second_percent": 34, "third": null, "third_percent": 0, "fourth": null, "fourth_percent": 0, "nitrogen": 40}, "nominal_atomic_percent": {"Al": 13.47, "N": 24.16, "O": 36.24, "Si": 26.14}, "method": "One cell of this glass, which learned potentials quenched from the melt and DFT then relaxed. One cell's values scatter about the glass's. Springs kept the hot anions from pairing. So fast a quench leaves more disorder than a real glass has, and the composition may really crystallise or unmix. VASP then calculated the cells in r²SCAN+rVV10 at one k-point, without spin. A cell counts as relaxed if no force is over 0.15 eV/Å. A learned potential proposes how the ions follow a strain or a field, and directions in which it slides are pinned. That can leave one cell's modulus a fifth too high. The moduli are Voigt's averages, an upper bound. Neighbours are counted within 1.32 times the cation's usual distance to its three nearest anions, and their means are over the cations. The mean bond length averages each kind of bond's median. The formation energy is from the elements' crystals and molecules, whose runs had their own cutoff and k-meshes, with no correction. The electrons' responses are plain r²SCAN's. The spectrum is of independent electrons on a finer mesh, with the empty bands raised by HSE06's shift. Tauc's line is fitted where α is 30,000 to 200,000 per cm, and no gap is given where it ends well below the cells' lowest transitions. The index is at 633 nm, from ε∞ in a finite field, with that spectrum's dispersion.", "check_against_measurements": {"summary": "Against measurements on dense films and bulk glasses of oxides and oxynitrides, this method's mean error, and its root-mean-square error in a change, were: density 1% low and 5% (45 cases); Young's modulus 18% low and 21% (29 cases); index 1% high and 3% (34 cases); dielectric constant κ 3% low and 37% (76 cases); Tauc gap 13% low and 23% (31 cases, and 1 with no value). Over amorphous materials of all sorts, they were 1% high and 2% for 50 bond lengths, and 1% high and 13% for 53 coordination numbers. No formation energy or thermal conductivity was compared.", "properties": {"density": {"bar": "met", "least_change_taken_as_resolved": "12%"}, "Young's modulus": {"bar": "missed, with an error in a change of 21% (23% among films), against a bar of 11% and 64% for predicting no change", "least_change_taken_as_resolved": "26%"}, "refractive index": {"bar": "missed, with an error in a change of 4.1% among films, against a bar of 3.5% and 19% for predicting no change", "least_change_taken_as_resolved": "7%"}, "dielectric constant κ": {"bar": "missed, with an error in a change of 37% (45% among films), against a bar of 15% and 90% for predicting no change", "least_change_taken_as_resolved": "57%"}, "Tauc gap": {"bar": "missed, with an error in a change of 23%, against a bar of 9% and 39% for predicting no change", "least_change_taken_as_resolved": "26%"}, "mean bond length": {"bar": "missed, with an error in a change of 2.7% among films, against a bar of 2% and 22% for predicting no change", "least_change_taken_as_resolved": "4%"}, "mean coordination number": {"bar": "missed, with an error in a change of 13% (15% among films), against a bar of 10% and 69% for predicting no change", "least_change_taken_as_resolved": "17%"}}}, "atoms_in_the_cell": {"Al": 13, "N": 23, "O": 35, "Si": 25}, "density_g_per_cm3": 2.923, "youngs_modulus_gpa": 167.933, "mean_coordination": 4.079, "mean_bond_length_angstrom": 1.731, "formation_energy_ev_per_atom": -2.193, "bulk_modulus_gpa": 109.405, "shear_modulus_gpa": 67.488, "failures": [], "structure_from_the_learned_potential": {"cubic_cell_side_angstrom": 10.328, "positions_angstrom": {"Al": [[3.365, 3.274, 3.003], [5.516, 9.457, 8.905], [4.937, 6.837, 0.579], [1.246, 6.689, 8.583], [0.865, 3.429, 1.423], [8.263, 7.888, 9.627], [0.232, 0.41, 1.255], [7.447, 1.247, 2.713], [7.888, 10.285, 0.429], [2.434, 8.675, 4.155], [4.142, 5.494, 7.638], [1.547, 5.443, 5.985], [7.062, 9.871, 5.563]], "N": [[7.044, 2.917, 2.135], [8.512, 6.72, 0.657], [6.064, 7.587, 1.796], [0.647, 8.398, 4.604], [7.196, 5.317, 2.729], [5.413, 5.016, 0.537], [9.643, 4.283, 1.738], [2.234, 1.973, 7.733], [0.672, 5.744, 10.078], [6.466, 8.709, 4.315], [0.673, 6.811, 6.861], [7.561, 1.012, 4.579], [8.574, 3.682, 4.422], [9.786, 2.859, 8.71], [7.229, 6.352, 5.695], [2.421, 2.584, 4.545], [8.602, 7.515, 3.259], [1.579, 8.347, 9.304], [5.933, 8.726, 7.093], [4.386, 1.962, 6.53], [2.292, 4.625, 1.846], [5.825, 6.136, 8.349], [0.815, 0.699, 9.809]], "O": [[2.778, 9.739, 0.949], [2.243, 0.082, 3.436], [2.831, 7.306, 3.143], [1.07, 1.838, 2.158], [8.216, 7.319, 8.033], [6.941, 9.055, 9.84], [3.192, 4.511, 6.404], [7.677, 1.334, 9.824], [4.436, 8.325, 9.825], [3.729, 1.8, 2.065], [2.813, 5.488, 8.885], [4.471, 9.593, 2.79], [6.193, 3.932, 5.884], [9.384, 2.028, 6.413], [0.492, 6.664, 2.274], [1.694, 3.289, 10.15], [8.913, 0.802, 1.679], [3.076, 6.814, 0.654], [3.755, 8.973, 5.162], [8.601, 4.51, 6.917], [0.135, 9.448, 7.363], [4.756, 4.218, 3.113], [1.543, 5.335, 4.288], [3.431, 9.696, 7.513], [8.63, 8.616, 5.756], [9.366, 9.258, 9.844], [3.693, 7.038, 6.899], [10.211, 1.278, 4.247], [6.71, 10.186, 1.903], [4.803, 0.748, 8.982], [7.495, 3.988, 9.454], [0.864, 3.928, 6.564], [0.293, 9.179, 2.029], [5.079, 3.811, 8.305], [7.071, 2.2, 7.606]], "Si": [[6.803, 7.077, 7.296], [0.445, 9.575, 8.981], [8.874, 1.999, 4.907], [10.323, 8.257, 6.207], [5.722, 2.882, 7.032], [7.716, 7.637, 4.693], [2.857, 8.393, 0.021], [2.244, 5.177, 0.106], [5.943, 8.968, 2.742], [7.638, 4.656, 5.598], [1.937, 6.003, 2.914], [5.965, 4.282, 2.06], [8.056, 2.549, 8.935], [2.828, 2.86, 6.26], [4.193, 8.538, 6.605], [8.272, 3.992, 2.734], [1.387, 1.495, 3.799], [3.701, 0.973, 7.801], [9.886, 5.81, 0.98], [7.547, 6.802, 2.054], [10.201, 8.084, 3.107], [6.084, 4.745, 9.331], [9.784, 3.428, 7.116], [3.404, 0.259, 2.185], [1.054, 2.185, 9.034]]}}, "structure_relaxed_by_dft": {"cubic_cell_side_angstrom": 10.321, "positions_angstrom": {"Al": [[3.36, 3.276, 3.006], [5.497, 9.458, 8.901], [4.918, 6.822, 0.579], [1.233, 6.679, 8.578], [0.864, 3.417, 1.425], [8.246, 7.885, 9.621], [0.215, 0.403, 1.256], [7.429, 1.235, 2.722], [7.871, 10.279, 0.432], [2.433, 8.67, 4.152], [4.147, 5.488, 7.628], [1.561, 5.441, 5.973], [7.054, 9.862, 5.567]], "N": [[7.03, 2.907, 2.144], [8.499, 6.712, 0.65], [6.046, 7.572, 1.795], [0.643, 8.393, 4.599], [7.19, 5.307, 2.722], [5.392, 5.005, 0.538], [9.634, 4.273, 1.728], [2.235, 1.969, 7.731], [0.672, 5.729, 10.064], [6.459, 8.701, 4.31], [0.677, 6.805, 6.848], [7.551, 1.009, 4.586], [8.584, 3.674, 4.419], [9.788, 2.878, 8.708], [7.234, 6.347, 5.685], [2.411, 2.582, 4.538], [8.595, 7.507, 3.248], [1.567, 8.341, 9.295], [5.941, 8.725, 7.085], [4.386, 1.963, 6.525], [2.291, 4.619, 1.839], [5.833, 6.137, 8.347], [0.804, 0.706, 9.808]], "O": [[2.782, 9.737, 0.938], [2.232, 0.077, 3.428], [2.834, 7.304, 3.144], [1.056, 1.829, 2.159], [8.225, 7.318, 8.026], [6.929, 9.055, 9.826], [3.203, 4.513, 6.389], [7.695, 1.337, 9.818], [4.43, 8.317, 9.819], [3.714, 1.809, 2.056], [2.811, 5.481, 8.869], [4.459, 9.598, 2.799], [6.196, 3.935, 5.882], [9.397, 2.027, 6.418], [0.489, 6.653, 2.263], [1.714, 3.281, 10.147], [8.895, 0.792, 1.693], [3.063, 6.808, 0.657], [3.733, 9.002, 5.177], [8.608, 4.51, 6.905], [0.126, 9.451, 7.358], [4.749, 4.224, 3.119], [1.542, 5.329, 4.276], [3.463, 9.691, 7.543], [8.618, 8.616, 5.746], [9.353, 9.253, 9.852], [3.711, 7.036, 6.891], [10.201, 1.251, 4.255], [6.697, 10.168, 1.899], [4.813, 0.772, 8.996], [7.488, 3.992, 9.45], [0.888, 3.924, 6.559], [0.307, 9.168, 2.022], [5.074, 3.816, 8.291], [7.073, 2.203, 7.6]], "Si": [[6.812, 7.068, 7.289], [0.436, 9.574, 8.98], [8.87, 1.987, 4.917], [10.314, 8.251, 6.203], [5.72, 2.881, 7.023], [7.708, 7.632, 4.679], [2.845, 8.384, 0.015], [2.241, 5.141, 0.091], [5.926, 8.953, 2.743], [7.641, 4.652, 5.585], [1.939, 5.998, 2.9], [5.957, 4.271, 2.06], [8.059, 2.556, 8.928], [2.815, 2.862, 6.253], [4.205, 8.54, 6.603], [8.266, 3.983, 2.73], [1.378, 1.487, 3.799], [3.711, 0.99, 7.809], [9.871, 5.798, 0.964], [7.535, 6.793, 2.045], [10.192, 8.079, 3.102], [6.075, 4.743, 9.327], [9.793, 3.435, 7.113], [3.395, 0.262, 2.18], [1.053, 2.183, 9.024]]}}, "run_times": ["melt and quench on the learned potential PET-MAD-S 1.6 (with VASP's single points, to correct its pressure), 6 runs (96 to 101 atoms): 6,258 to 6,812 s each on 4 vCPUs (AMD EPYC).", "r²SCAN+rVV10 relaxation in VASP, 6 runs (96 to 101 atoms): 165 to 304 s each on 16 vCPUs (AMD EPYC, Intel Xeon).", "r²SCAN response to a field in VASP, 4 runs (96 to 101 atoms): 549 to 2,067 s each on 16 vCPUs (Intel Xeon).", "r²SCAN+rVV10 force constants in VASP, 4 runs (96 to 101 atoms): 495 to 733 s each on 16 vCPUs (AMD EPYC, Intel Xeon).", "r²SCAN+rVV10 elastic constants in VASP, 6 runs (96 to 101 atoms): 492 to 875 s each on 16 vCPUs (AMD EPYC, Intel Xeon).", "HSE06 levels in VASP, 4 runs (96 to 101 atoms): 76 to 112 s each on 16 vCPUs (AMD EPYC, Intel Xeon).", "r²SCAN optical spectrum in VASP, 4 runs (96 to 101 atoms): 282 to 618 s each on 16 vCPUs (AMD EPYC, Intel Xeon)."]}